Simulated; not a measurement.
{"material": "amorphous SiO₂/largely crystalline HfO₂ with an oxide layer of 50% Po and 50% Th", "family": "dipole layers between amorphous silica and largely crystalline hafnia", "design": {"dopant": "Th", "codopant": "Po", "share": 50}, "added_cations_1e14_per_cm2": {"Po": 3.63, "Th": 3.63}, "method": "Learned potentials made this structure. NEP89 quenched the two films, and PET-MAD relaxed them, and then, with every mass set to 25 u, melted the middle of the stack at 5000 K, held it at 3200 K for 4.5 ps, cooled it to 1400 K in 9 ps and then to 100 K, and relaxed it. r²SCAN at 500 eV (PAW, Γ point, dipole correction) then relaxed it for up to 12 steps, towards 0.12 eV/Å. Atoms tagged 0 stayed where the potentials put them, and those tagged 2 moved as one body. The undoped stacks' and crystalline oxides' values were calculated beforehand in the DFT code, with the same PAW files. A threshold shift is the vacuum step of a blank, which is the same stack with a layer of HfO₂, less this stack's.", "check_against_measurements": "This method missed its check: for six elements, differences between mean shifts were 0.32 V off, where 0.25 was allowed and predicting no change gives 0.44. That supports a large change's direction, and not its size. The other quantities are unchecked. No measured shift was compared for Po. No measured shift was compared for Th.", "limits": "There is no silicon channel, gate metal or fixed charge, and the layer was put at the interface by hand. The potentials have no explicit long-range electrostatics. PET-MAD's energies favour large dipoles more than r²SCAN's do, so it probably exaggerates differences between layers. The slab's free faces can set its gap. The melt's height is fixed by an assumed volume for each oxide, which the added thickness mostly repeats.", "note": "This is one small glass. Its step scatters from glass to glass by 0.6 to 1.2 V, depending on the layer, so only the mean of many is a prediction. A state's shares are as the DFT code divides it among the atoms, and another division would give other shares.", "zero_of_the_shifts": "The blank only adds HfO₂ to HfO₂, which should shift nothing, yet its vacuum step lies 0.26 ± 0.05 V from that of the stack with no layer, for an unknown cause. So the zero of these shifts is unsure by about that much, and those from the blank were mostly more negative than the measured ones.", "threshold_shift_of_all_cells_V": {"mean": -0.834, "standard_error": 0.07, "cells": 127, "mean_from_the_stack_with_no_layer": -0.569}, "r2SCAN": {"vacuum_step_hafnia_less_silica_eV": 0.473, "slab_gap_eV": 1.42, "highest_filled_state_shares": {"O": 0.96, "Si": 0.0, "Hf": 0.04, "Th": 0.0, "Po": 0.0}, "lowest_empty_state_shares": {"O": 0.43, "Si": 0.06, "Hf": 0.0, "Th": 0.0, "Po": 0.51}, "threshold_shift_V": -2.175, "largest_force_left_eV_per_angstrom": 0.116, "dopants": {"Po": {"effective_coordination_number": 3.48, "oxygen_bond_angstrom": 2.063, "share_of_its_oxygens_on_Si": 0.53, "share_of_its_oxygens_on_Hf": 0.4}, "Th": {"effective_coordination_number": 6.35, "oxygen_bond_angstrom": 2.398, "share_of_its_oxygens_on_Si": 0.18, "share_of_its_oxygens_on_Hf": 0.82}}, "Si_O_Si_bridges": 40, "oxygens_on_one_Si": 16, "O_O_bonds": 0}, "structure_from_the_learned_potentials": {"cell_angstrom": [10.5, 10.5, 30.0], "elements": "O O O O O Si Si Si Si O Si Si O O O O O O O O Si Si O O Si Si O O O O Si O O Si Si O O Si O O Si Si Si Si O Si O O O O O O Si Si O O O Si O O O O O Si O O O O O Si O O Hf O Hf Hf Hf Hf O O O O O O O O O O O Hf O O O O O O O O O O O O O O Hf Hf Hf O O O O O Hf Hf Hf O O O O O Hf Hf Hf Hf Hf Hf O Hf O Hf Hf O O O O O Hf Hf O O Hf O O O O O Th Th O Po O O O Po Th O O O O O Th O O O Po O Po O", "tags": "011010011110010011100101011000111100001111111011100001110000000000111001221111211121211221222121121212211212212121211212122122221122111121222112111111111111111111111111", "positions_angstrom": [[1.5, 6.109, 8.829], [0.106, 1.58, 12.004], [8.988, 10.115, 12.64], [9.453, 1.032, 5.502], [0.688, 4.177, 11.805], [4.208, 8.184, 6.507], [9.647, 2.476, 6.297], [3.175, 7.489, 14.165], [2.773, 5.486, 17.169], [3.713, 9.548, 10.844], [7.536, 4.167, 9.796], [3.072, 6.487, 8.696], [7.533, 4.379, 8.198], [8.958, 5.279, 12.535], [8.498, 3.562, 5.883], [2.8, 2.696, 7.821], [2.032, 1.193, 10.029], [7.525, 7.361, 12.683], [5.133, 6.871, 12.234], [9.347, 2.106, 7.86], [7.524, 4.675, 6.612], [9.876, 4.942, 11.233], [7.769, 8.031, 7.941], [6.564, 4.917, 13.529], [6.704, 9.218, 7.97], [0.306, 7.107, 9.178], [4.041, 6.272, 14.702], [3.265, 4.152, 5.737], [8.193, 6.123, 6.227], [9.105, 8.671, 5.701], [1.03, 2.801, 12.663], [5.26, 2.577, 12.305], [9.174, 0.542, 10.056], [6.42, 2.005, 11.386], [9.963, 10.041, 6.013], [0.976, 9.902, 5.494], [5.645, 8.907, 6.786], [2.952, 1.328, 8.686], [5.972, 0.471, 11.064], [3.991, 3.444, 14.422], [7.354, 5.764, 12.406], [3.721, 6.265, 11.763], [9.14, 0.897, 11.685], [3.906, 3.297, 12.829], [10.057, 6.362, 10.41], [2.338, 2.895, 6.264], [7.909, 1.917, 12.042], [3.55, 6.643, 10.215], [6.999, 5.321, 10.829], [3.351, 7.867, 7.86], [0.69, 3.065, 6.132], [9.98, 10.101, 7.635], [4.397, 5.188, 6.375], [4.981, 10.217, 10.044], [5.853, 9.065, 9.356], [1.827, 7.841, 15.079], [5.934, 4.643, 6.172], [2.359, 10.478, 6.109], [3.961, 5.355, 7.943], [3.424, 9.337, 5.687], [2.252, 0.192, 7.741], [2.692, 1.472, 5.514], [4.458, 0.77, 8.949], [8.807, 7.499, 6.834], [10.143, 7.243, 7.697], [4.354, 6.725, 5.76], [0.887, 8.567, 9.724], [9.093, 3.928, 10.233], [6.612, 2.846, 10.021], [9.003, 0.622, 8.417], [7.481, 0.161, 7.987], [3.703, 4.681, 11.999], [3.99, 5.044, 24.077], [5.14, 3.293, 24.502], [7.818, 8.656, 20.358], [5.493, 4.969, 15.236], [0.783, 8.479, 20.015], [2.382, 8.91, 17.063], [10.39, 3.303, 24.506], [8.172, 1.705, 17.292], [4.442, 1.838, 17.051], [1.537, 3.396, 20.814], [2.698, 3.301, 24.453], [9.477, 4.95, 19.418], [5.46, 5.044, 22.688], [9.391, 7.685, 19.634], [8.908, 10.267, 19.613], [5.459, 8.546, 22.686], [10.386, 10.302, 24.501], [8.666, 9.755, 14.682], [7.944, 10.3, 24.452], [7.986, 8.55, 22.494], [5.461, 1.548, 22.683], [0.239, 2.892, 17.125], [2.695, 10.298, 24.449], [1.796, 5.022, 15.948], [9.78, 5.807, 16.542], [2.739, 1.553, 22.494], [4.21, 6.717, 20.127], [2.737, 8.552, 22.489], [4.107, 0.011, 20.183], [5.137, 10.296, 24.498], [5.134, 6.794, 24.501], [6.624, 4.866, 18.682], [5.381, 3.312, 18.297], [1.325, 10.303, 22.976], [2.772, 1.434, 20.335], [7.988, 5.049, 22.496], [10.386, 6.799, 24.502], [6.633, 6.36, 16.101], [7.943, 6.803, 24.452], [4.102, 4.527, 17.009], [6.578, 3.297, 22.976], [7.807, 1.439, 20.306], [1.328, 3.303, 22.978], [6.744, 10.298, 20.956], [6.962, 6.82, 20.888], [7.99, 1.552, 22.495], [1.302, 10.341, 20.817], [7.947, 3.3, 24.453], [2.993, 5.242, 20.409], [3.988, 8.546, 24.074], [9.238, 8.549, 24.08], [7.741, 5.05, 20.291], [6.574, 6.796, 22.977], [9.241, 5.049, 24.08], [2.694, 6.801, 24.445], [3.993, 1.546, 24.077], [1.451, 6.726, 20.836], [0.36, 3.585, 19.07], [6.576, 10.298, 22.976], [0.209, 8.552, 22.69], [4.027, 3.403, 19.825], [6.989, 3.279, 20.889], [9.776, 0.759, 15.377], [7.19, 0.967, 14.912], [9.242, 1.552, 24.081], [4.495, 8.676, 19.503], [0.211, 1.555, 22.69], [2.739, 5.046, 22.492], [1.323, 6.8, 22.973], [9.553, 2.205, 19.632], [0.874, 2.952, 14.235], [0.209, 5.05, 22.688], [6.335, 1.587, 18.897], [1.76, 1.733, 18.676], [2.321, 2.442, 16.101], [8.155, 7.241, 17.228], [6.708, 9.01, 14.74], [5.916, 8.696, 12.909], [4.34, 9.392, 17.52], [0.5, 8.915, 17.928], [6.509, 8.566, 18.786], [0.274, 6.244, 14.885], [6.128, 0.217, 16.995], [6.502, 3.454, 16.202], [4.036, 8.848, 14.002], [2.604, 2.381, 12.399], [2.562, 7.04, 12.666], [2.545, 8.616, 19.106], [10.169, 0.589, 17.747], [8.205, 9.498, 16.778], [1.897, 0.256, 16.323], [3.098, 7.016, 17.202], [1.703, 9.923, 11.008], [9.541, 7.959, 15.074], [8.336, 2.561, 15.502], [2.031, 4.979, 18.568]]}, "structure_after_r2SCAN": {"cell_angstrom": [10.5, 10.5, 30.0], "elements": "O O O O O Si Si Si Si O Si Si O O O O O O O O Si Si O O Si Si O O O O Si O O Si Si O O Si O O Si Si Si Si O Si O O O O O O Si Si O O O Si O O O O O Si O O O O O Si O O Hf O Hf Hf Hf Hf O O O O O O O O O O O Hf O O O O O O O O O O O O O O Hf Hf Hf O O O O O Hf Hf Hf O O O O O Hf Hf Hf Hf Hf Hf O Hf O Hf Hf O O O O O Hf Hf O O Hf O O O O O Th Th O Po O O O Po Th O O O O O Th O O O Po O Po O", "tags": "011010011110010011100101011000111100001111111011100001110000000000111001221111211121211221222121121212211212212121211212122122221122111121222112111111111111111111111111", "positions_angstrom": [[1.5, 6.109, 8.829], [0.157, 1.657, 11.962], [9.1, 10.136, 12.566], [9.453, 1.032, 5.502], [0.778, 4.238, 11.628], [4.208, 8.184, 6.507], [9.647, 2.476, 6.297], [3.265, 7.648, 14.057], [2.837, 5.724, 17.027], [3.73, 9.544, 10.83], [7.568, 4.174, 9.79], [3.072, 6.487, 8.696], [7.533, 4.379, 8.198], [9.022, 5.26, 12.479], [8.498, 3.562, 5.883], [2.8, 2.696, 7.821], [2.027, 1.134, 10.02], [7.64, 7.382, 12.621], [5.248, 6.933, 12.105], [9.347, 2.106, 7.86], [7.524, 4.675, 6.612], [9.918, 4.966, 11.158], [7.769, 8.031, 7.941], [6.627, 4.961, 13.472], [6.704, 9.218, 7.97], [0.331, 7.148, 9.172], [4.138, 6.421, 14.552], [3.265, 4.152, 5.737], [8.193, 6.123, 6.227], [9.105, 8.671, 5.701], [1.079, 2.913, 12.581], [5.291, 2.616, 12.287], [9.212, 0.566, 10.035], [6.453, 2.031, 11.389], [9.963, 10.041, 6.013], [0.976, 9.902, 5.494], [5.645, 8.907, 6.786], [2.952, 1.328, 8.686], [5.984, 0.503, 11.05], [4.03, 3.566, 14.369], [7.426, 5.795, 12.361], [3.813, 6.334, 11.726], [9.203, 0.948, 11.66], [3.947, 3.377, 12.791], [10.045, 6.411, 10.375], [2.338, 2.895, 6.264], [7.949, 1.935, 12.014], [3.597, 6.678, 10.174], [7.059, 5.355, 10.783], [3.351, 7.867, 7.86], [0.69, 3.065, 6.132], [9.98, 10.101, 7.635], [4.397, 5.188, 6.375], [4.995, 10.23, 10.047], [5.868, 9.077, 9.358], [1.926, 8.043, 14.928], [5.934, 4.643, 6.172], [2.359, 10.478, 6.109], [3.961, 5.355, 7.943], [3.424, 9.337, 5.687], [2.252, 0.192, 7.741], [2.692, 1.472, 5.514], [4.458, 0.77, 8.949], [8.807, 7.499, 6.834], [10.143, 7.243, 7.697], [4.354, 6.725, 5.76], [0.947, 8.596, 9.724], [9.134, 3.939, 10.17], [6.643, 2.858, 10.012], [9.003, 0.622, 8.417], [7.481, 0.161, 7.987], [3.763, 4.746, 11.937], [4.011, 5.296, 23.885], [5.161, 3.545, 24.31], [7.824, 8.906, 20.186], [5.585, 5.137, 15.201], [0.802, 8.693, 19.846], [2.414, 9.093, 16.886], [10.411, 3.555, 24.314], [8.264, 1.859, 17.199], [4.491, 2.054, 16.958], [1.537, 3.659, 20.617], [2.719, 3.553, 24.26], [9.46, 5.216, 19.14], [5.482, 5.296, 22.496], [9.377, 7.913, 19.408], [8.96, 10.504, 19.485], [5.481, 8.798, 22.493], [10.408, 10.554, 24.308], [8.765, 9.922, 14.67], [7.966, 10.552, 24.259], [8.008, 8.802, 22.302], [5.482, 1.799, 22.491], [0.233, 3.103, 16.961], [2.716, 10.55, 24.256], [1.838, 5.299, 15.805], [9.643, 5.759, 16.174], [2.76, 1.805, 22.301], [4.213, 6.939, 19.948], [2.759, 8.803, 22.296], [4.113, 0.242, 19.982], [5.158, 10.548, 24.306], [5.156, 7.046, 24.308], [6.634, 5.128, 18.516], [5.439, 3.524, 18.216], [1.347, 10.554, 22.783], [2.797, 1.669, 20.16], [8.009, 5.3, 22.304], [10.407, 7.051, 24.31], [6.685, 6.554, 15.982], [7.964, 7.055, 24.259], [4.141, 4.722, 16.883], [6.6, 3.549, 22.784], [7.862, 1.689, 20.164], [1.35, 3.555, 22.785], [6.765, 10.551, 20.76], [6.978, 7.068, 20.684], [8.011, 1.804, 22.303], [1.32, 10.588, 20.59], [7.968, 3.552, 24.261], [3.003, 5.469, 20.249], [4.009, 8.798, 23.882], [9.259, 8.801, 23.887], [7.763, 5.301, 20.117], [6.596, 7.048, 22.784], [9.262, 5.301, 23.888], [2.715, 7.053, 24.252], [4.014, 1.798, 23.884], [1.454, 6.954, 20.635], [0.36, 3.845, 18.891], [6.598, 10.55, 22.784], [0.231, 8.803, 22.497], [4.05, 3.624, 19.693], [7.002, 3.527, 20.678], [9.88, 0.928, 15.266], [7.308, 1.122, 14.809], [9.263, 1.804, 23.888], [4.508, 8.889, 19.321], [0.232, 1.807, 22.497], [2.76, 5.298, 22.299], [1.345, 7.052, 22.781], [9.617, 2.447, 19.501], [0.877, 3.206, 14.118], [0.23, 5.302, 22.495], [6.384, 1.813, 18.748], [1.81, 2.004, 18.473], [2.397, 2.635, 16.066], [8.282, 7.383, 17.113], [6.807, 9.118, 14.635], [6.064, 8.727, 12.84], [4.356, 9.619, 17.341], [0.522, 9.08, 17.725], [6.526, 8.83, 18.605], [0.316, 6.365, 14.732], [6.169, 0.425, 16.91], [6.594, 3.609, 16.119], [4.149, 8.984, 13.804], [2.649, 2.453, 12.349], [2.646, 7.17, 12.556], [2.556, 8.834, 18.934], [10.245, 0.777, 17.683], [8.294, 9.652, 16.678], [1.974, 0.459, 16.192], [3.234, 7.233, 17.056], [1.76, 9.906, 11.045], [9.683, 8.102, 15.008], [8.442, 2.734, 15.442], [2.053, 5.215, 18.388]]}, "run_times": ["melt and quench of 2 cells with the learned potential PET-MAD, 64 runs (168 atoms): 4,283 to 6,099 s each on 4 vCPUs (AMD EPYC).", "r²SCAN relaxation, 128 runs (168 atoms): 510 to 3,477 s each on 16 vCPUs (AMD EPYC, Intel Xeon).", "HSE06 single point, 4 runs (168 atoms): 760 to 1,526 s each on 16 vCPUs (AMD EPYC, Intel Xeon)."]}